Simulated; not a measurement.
{"formula": "TaRu2Pd", "space_group": "P4/mmm", "property": "Bader charges", "method": {"name": "r²SCAN, with Bader's analysis of the density", "program": "our DFT code", "known_error": "In our tests on over 100 crystals, our DFT code's and VASP's mean charges of an element differed by 0.01 e in the median, and by about 0.3 e at most, in perchlorates, where our DFT code's match a calculation with all the electrons."}, "notes": ["A Bader charge is not an oxidation state: in a salt it's usually smaller, and in an alloy it also counts how the atoms share the space.", "Our own script averages the atoms' charges, and gives any maximum of the density on a bond between two like atoms of a non-metal or metalloid to those atoms.", "Electrons between the atoms, as in an electride, count as an atom's unless the density has a maximum there.", "The values leave out spin–orbit coupling."], "values": {"mean_charges_e": {"Ta": 1.48, "Ru": -0.42, "Pd": -0.65}, "mean_basin_volumes_Å3": {"Ta": 12.4, "Ru": 15.5, "Pd": 15.3}}, "structure": {"cell": {"a": 3.916, "c": 3.819}, "sites": [["Ta", "1a", 0, 0, 0], ["Ru", "2e", 0, 0.5, 0.5], ["Pd", "1c", 0.5, 0.5, 0]], "relaxed_in": "r²SCAN", "starting_structure": "a calculated one from the Alexandria database"}, "ground_state": {"method": "r²SCAN", "program": "our DFT code", "energy_above_hull_meV_per_atom": 51, "magnetic_order": "none"}, "run_times": {"this_property": ["Our DFT code, r²SCAN single point with Bader charges (4 atoms, 3,456 k-points): 24 s on 4 vCPUs (Intel Xeon)."]}}